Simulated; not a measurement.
{"material": "amorphous Si₆₀B₂₁Al₁₉ oxide", "nominal_atomic_percent": {"Al": 6.79, "B": 7.5, "O": 64.29, "Si": 21.43}, "how_its_cells_were_made": "The learned potential PET-MAD-S 1.6 cooled 6 melts of about 98 atoms (starting temperature 4200 to 4500 K) at 120 K/ps, with its pressure corrected to DFT's, to 45% of their starting temperature, and then to 300 K in a few ps. VASP, in r²SCAN+rVV10 without spin, then relaxed each glass's atoms and volume at 0 K. Springs kept the hot anions from pairing. So fast a quench leaves more disorder than a real glass has, and the composition may really crystallise or unmix.", "caution": "Some of these results are doubtful; see the notes after them.", "cells": 6, "density": {"method": "The volume that VASP's r²SCAN+rVV10 gave after the learned potential's quench.", "known_error": "It was 4% from the measured density (root mean square) in 45 oxide glasses and dense films.", "caution": "Some of these results are doubtful; see the notes after them.", "g_per_cm3": 2.22, "notes_on_the_results": {"caution": ["In cell 5, 11% of the volume lies over 2.2 Å from any atom, where another cell of this glass has 4%. Such holes can put the density, the conductivity and the dielectric constants far under a dense film's."]}}, "thermal_conductivity": {"method": "Calculated by the harmonic theory of Allen and Feldman, in r²SCAN+rVV10 without spin, by our plane-wave PAW DFT code. That relaxed each cell's atoms again at its volume, to 0.003 eV/Å, and found its force constants by perturbation theory, at 500 eV and Γ. They were interpolated to 4×4×4 wavevectors, with the long-ranged forces of the Born charges. A mode's diffusivity sums its couplings to the others by the heat flux, and we gave that sum's delta function a Gaussian's standard deviation of 1.6 meV, which is four spacings of the lower half of the modes. The modes have Bose–Einstein statistics, and the structure is frozen at every temperature. Anharmonicity, the long free paths of sound waves, any electrons' heat and a film's interfaces are left out.", "known_error": "It usually reads low, and it failed its check on films. For about 55 bulk oxide glasses at room temperature, it gave a median 0.8 of the measured value, and 0.65 to 1.1 for eight in ten. About a quarter of those were measured as diffusivities, which we multiplied by our own heat capacities. For 19 oxide and nitride films the median was 0.8 too, but that range was 0.5 to 1.6, and it predicted the changes between one laboratory's films no better than assuming none. In–Zn and In–Ga–Zn oxides read 0.45 to 0.75, and no oxide of Hf or Zr could be checked. Other temperatures are nearly unchecked, and the cold values can be much lower still, as Si₃N₄'s was at 100 K.", "numerical_tests": "In tests on three to fourteen oxide cells each, other k-points, a higher cutoff or HSE06 moved the value at 300 K by under 2%. Twice the atoms moved Al₂O₃'s by 2%, and SiO₂'s by −1 ± 8%. VASP's force constants, with our own sum, agreed within 3% in two cells.", "at_300_k_w_per_m_k": 0.825, "its_standard_error_over_the_cells": 0.04, "by_cell_at_300_k_w_per_m_k": {"1": 0.861, "2": 0.824, "3": 0.92, "4": 0.795, "5": 0.669, "6": 0.883}, "thermal_diffusivity_at_300_k_mm2_per_s": 0.483, "by_temperature_w_per_m_k": {"100 K": 0.404, "150 K": 0.565, "200 K": 0.679, "250 K": 0.763, "300 K": 0.825, "400 K": 0.911, "500 K": 0.966, "600 K": 1.0}}, "minimum_thermal_conductivity": {"method": "Cahill and Pohl's formula, for comparison, with the speeds of sound from Voigt's averages of VASP's r²SCAN+rVV10 elastic constants. For those a learned potential proposed how the ions follow a strain.", "known_error": "For about 75 oxides and nitrides, the value at 300 K was a median 1.0 times the measured one, and 0.7 to 1.6 for eight in ten. Such cells' Young's moduli average about a fifth under the measured ones, so the speeds are probably a tenth low.", "longitudinal_and_transverse_speeds_km_per_s": [5.66, 3.36], "at_300_k_w_per_m_k": 1.0, "at_high_temperature_w_per_m_k": 1.2}, "thermodynamics": {"method": "Our harmonic sums over the same r²SCAN+rVV10 modes of our DFT code, at constant volume.", "known_error": "They weren't checked against measurements. They leave out anharmonicity, expansion, the glass transition and the configurational entropy.", "heat_capacity_j_per_g_k": {"100 K": 0.273, "150 K": 0.429, "200 K": 0.562, "250 K": 0.674, "300 K": 0.77, "400 K": 0.916, "500 K": 1.02, "600 K": 1.09}, "vibrational_entropy_at_300_k_j_per_k_and_mole_of_atoms": 13.9, "zero_point_energy_mev_per_atom": 107.0}, "vibrations": {"method": "Our sums over the same harmonic r²SCAN+rVV10 modes and Allen–Feldman diffusivities of our DFT code, with the cells pooled. A participation ratio is 1 where all atoms share a mode's energy equally.", "known_error": "They weren't checked against measurements. In four cells of various glasses, VASP's wavenumbers agreed within about 5 cm⁻¹ (root mean square). So small a cell describes the lowest band poorly, and overstates a localised mode's participation ratio.", "columns": ["per cent of the modes", "their mean diffusivity in mm²/s", "per cent of the conductivity at 300 K", "their mean participation ratio at Γ", "per cent of the infrared intensity at Γ, by the Born charges of every cell"], "by_wavenumber_per_cm": {"0 to 100": [6.0, 0.837, 17.6, 0.45, 0.1], "100 to 200": [11.3, 0.694, 26.7, 0.48, 0.3], "200 to 300": [11.6, 0.567, 20.8, 0.46, 1.4], "300 to 400": [12.4, 0.43, 15.1, 0.46, 4.4], "400 to 500": [10.4, 0.321, 8.2, 0.43, 7.7], "500 to 600": [6.3, 0.263, 3.4, 0.36, 3.7], "600 to 700": [6.8, 0.286, 3.2, 0.28, 5.0], "700 to 800": [7.2, 0.265, 2.5, 0.28, 6.6], "800 to 900": [5.6, 0.135, 0.8, 0.18, 8.1], "900 to 1000": [3.6, 0.083, 0.2, 0.12, 6.4], "1000 to 1100": [6.3, 0.143, 0.5, 0.14, 22.7], "1100 to 1200": [6.5, 0.229, 0.7, 0.18, 15.2], "1200 to 1300": [2.5, 0.161, 0.1, 0.08, 5.0], "1300 to 1400": [1.4, 0.09, 0.0, 0.05, 4.6], "1400 to 1500": [1.1, 0.168, 0.0, 0.05, 5.5], "1500 to 1600": [0.6, 0.055, 0.0, 0.03, 2.6], "1600 to 1700": [0.2, 0.069, 0.0, 0.03, 0.7], "2000 to 2100": [0.1, 0.01, 0.0, 0.02, 0.3]}}, "dielectric_response": {"method": "Perturbation theory in r²SCAN+rVV10 by our DFT code, on a shifted 2×2×2 mesh, with the ions' part from the harmonic modes at Γ. One soft mode can dominate that part in a cell, so these are medians over every cell.", "known_error": "These weren't themselves checked against measurements. In 356 oxide cells both constants were a median 2% above those of a method in VASP, whose static constant erred by about 25% against measured oxides. That one was 1.6 to 1.8 times too high for five of nine films with much La or Zr, and only 0.4 to 0.6 of the four highest measured constants, those of Nb₂O₅, SrTa₂O₆, LaLuO₃ and a bismuth borate.", "electronic_dielectric_constant": 2.21, "static_dielectric_constant": 4.26, "mean_born_charges_e": {"Al": 2.7, "B": 2.21, "O": -1.61, "Si": 3.17}}, "notes_on_the_results": {"caution": ["In these cells, as last relaxed in r²SCAN+rVV10 by our DFT code, boron has only two neighbours within 2 Å at 1 of 44 sites. The learned potential's fast quench often leaves such atoms, which a real glass needn't have. In r²SCAN+rVV10, cells with them typically have a harmonic mode at 1,800 to 2,100 cm⁻¹, which cells without them lack."]}, "run_times": ["r²SCAN+rVV10 relaxation, perturbation theory with a field and Allen–Feldman sums in our DFT code, 6 runs (98 atoms): 370 to 1,123 s each on 16 vCPUs (AMD EPYC)."]}